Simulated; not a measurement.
{"formula": "Cu3Au4", "space_group": "C2/m", "property": "electric field gradients and quadrupole couplings", "method": {"name": "r²SCAN", "program": "dft", "known_error": "These runs use's own PAW data, which differ from the ground state's."}, "notes": ["The gradients are for atoms at rest. Vzz is the tensor's principal value of largest size. A coupling is the size of eQVzz/h, for the isotope's tabulated quadrupole moment Q (Stone, IAEA, INDC(NDS)-0833, 2021). A site's number counts its element's sites in the structure's order.", "Spin–orbit coupling is left out, which can move the gradients at and beside Au. In our tests it moved some heavy elements' by next to nothing, and Bi's in Bi₂Se₃ by over half."], "caution": "Some of these results are doubtful; see the notes after them.", "values": {"sites": {"Cu1": {"Vzz_1e21_V_per_m2": -1.35, "asymmetry": 0.64, "isotope": "63Cu", "quadrupole_coupling_size_MHz": 7.16, "highest_NQR_line_MHz": 3.82}, "Cu2": {"Vzz_1e21_V_per_m2": -1.44, "asymmetry": 0.05, "isotope": "63Cu", "quadrupole_coupling_size_MHz": 7.66, "highest_NQR_line_MHz": 3.83}, "Au1": {"Vzz_1e21_V_per_m2": -4.13, "asymmetry": 0.48, "Vzz_axis": "along its bonds to Au and Cu", "isotope": "197Au", "quadrupole_coupling_size_MHz": 54.6, "highest_NQR_line_MHz": 28.3}, "Au2": {"Vzz_1e21_V_per_m2": -4.86, "asymmetry": 0.63, "Vzz_axis": "at 18° to its shortest bond (to Au)", "isotope": "197Au", "quadrupole_coupling_size_MHz": 64.3, "highest_NQR_line_MHz": 34.2}}}, "structure": {"cell": {"a": 7.116, "b": 4.721, "c": 7.305, "beta": 118.73}, "sites": [["Cu", "2a", 0, 0, 0], ["Cu", "4i", 0.1422, 0, 0.435], ["Au", "4i", 0.2771, 0, 0.8571], ["Au", "4i", 0.434, 0, 0.2951]], "relaxed_in": "r²SCAN", "starting_structure": "a calculated one from the Alexandria database"}, "ground_state": {"method": "r²SCAN", "program": "dft", "energy_above_hull_meV_per_atom": 78, "magnetic_order": "none"}, "notes_on_the_results": {"notes": ["By Löwdin's projections in the DFT code, Au1's d orbitals hold 9.76 electrons, and dxy + dx²−y² − (dxz + dyz)/2 − dz² is +0.01, with z along the axis of Vzz; Au2's d orbitals hold 9.76 electrons, and dxy + dx²−y² − (dxz + dyz)/2 − dz² is +0.01, with z along the axis of Vzz. These counts move charge from anions to cations, so they compare only between sites with like neighbours, and to about 0.03 electron. A positive imbalance makes Vzz more positive, but uneven p orbitals, which aren't counted, often outweigh it.", "The gradient at Au1 and Au2 is less sure than the known error says. Those of linear gold(I) were 11 to 38% too small, and those of square-planar gold(III) up to 1.9 mm/s off, most of all where the measured one is near zero.", "At Cu1 and Cu2, a coarser mesh of k-points may change the gradient by up to a quarter, or by 0.04 × 10²¹ V/m² where it is small.", "The remaining notes are on the crystal's structure and ground state.", "Another structure of this formula, one from Alexandria in space group I4/mmm, lies 55 meV per atom below the crystal."]}, "run_times": {"this_property": ["r²SCAN single point with electric field gradients (7 atoms, 3,971 k-points): 25 s on 16 vCPUs (Intel Xeon).", "r²SCAN single point with electric field gradients on a coarser k-mesh as a check (7 atoms, 2,025 k-points): 71 s on 4 vCPUs (Intel Xeon).", "r²SCAN single point (7 atoms, 1,008 k-points): 32 s on 16 vCPUs (Intel Xeon).", "Together these used 20 vCPU-minutes."]}}